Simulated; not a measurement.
{"series": "Ions by the loss of Cl from GeCl2L (L neutral), in the gas", "what_changes": "the ligand L", "about": "These values are gathered from the members' own records, and the series may have further members that aren't given here. A pair of members is compared in the methods that have both. The methods disagree on it if two put it in opposite orders, each by more than any stated margin, and it's otherwise too close to tell if one is within that margin. Signs are counted likewise. A percentage is null where the mean size is within the margin. Agreement between methods doesn't show that they're right.", "quantities": [{"quantity": "the threshold at 0 K of dissociative attachment, with the electron on what is lost, in eV"}, {"quantity": "the threshold at 0 K of dissociative ionisation, in eV", "methods_and_checks": ["A threshold is the least energy that an electron has to bring for the parts at rest, with no barrier or resonance calculated, and a negative one means that the step gives out energy. Single points in PySCF, in a triple-zeta basis with diffuse functions (quadruple zeta for CCSD(T)), on ωB97X-D3(BJ) structures, with a shared spin–orbit shift and, unless the value is vertical, zero-point energy. A member may never have been made. Each ion has the lowest form that any start reached. Other isomers weren't searched for, and may lie lower. The check that follows covers only the members that are marked as within it. On 16 measured thresholds of dissociative ionisation (of halomethanes, three hydrides and three carbonyls), ωB97M-V is off by a mean of 0.25 eV (2.1%), which passes the limit of 3% that was set beforehand, as do its trends."], "members": [{"member": "e⁻ + GeCl2(C2H4) → GeCl(C2H4)⁺ + Cl + 2 e⁻ (L = C2H4, ethylene)", "note": "GeCl2(C2H4) has its C2H4 only loosely held, 2.8 Å from Ge at the nearest, with no true bond.", "ωB97M-V": 10.68, "PBE0-D3(BJ)": 10.71, "r²SCAN-D4": 10.8, "B2GP-PLYP-D3(BJ)": 10.65, "CCSD(T)": 10.72}, {"member": "e⁻ + GeCl2(CO) → GeCl(CO)⁺ + Cl + 2 e⁻ (L = CO, carbonyl)", "ωB97M-V": 11.01, "PBE0-D3(BJ)": 11.05, "r²SCAN-D4": 11.13, "B2GP-PLYP-D3(BJ)": 10.98, "CCSD(T)": 11.02}, {"member": "e⁻ + GeCl2(PH3) → GeCl(PH3)⁺ + Cl + 2 e⁻ (L = PH3, phosphine)", "ωB97M-V": 10.5, "PBE0-D3(BJ)": 10.52, "r²SCAN-D4": 10.61, "B2GP-PLYP-D3(BJ)": 10.45, "CCSD(T)": 10.49}, {"member": "e⁻ + GeCl2(PMe3) → GeCl(PMe3)⁺ + Cl + 2 e⁻ (L = PMe3, trimethylphosphine)", "ωB97M-V": 10.03, "PBE0-D3(BJ)": 10.02, "r²SCAN-D4": 10.11, "B2GP-PLYP-D3(BJ)": 9.98, "CCSD(T)": 10.03}, {"member": "e⁻ + GeCl2(NH3) → GeCl(NH3)⁺ + Cl + 2 e⁻ (L = NH3, ammine)", "ωB97M-V": 10.41, "PBE0-D3(BJ)": 10.44, "r²SCAN-D4": 10.53, "B2GP-PLYP-D3(BJ)": 10.38, "CCSD(T)": 10.42}, {"member": "e⁻ + GeCl2(NHMe2) → GeCl(NHMe2)⁺ + Cl + 2 e⁻ (L = NHMe2, dimethylamine)", "ωB97M-V": 10.21, "PBE0-D3(BJ)": 10.23, "r²SCAN-D4": 10.32, "B2GP-PLYP-D3(BJ)": 10.15, "CCSD(T)": 10.21}, {"member": "e⁻ + GeCl2(NMe3) → GeCl(NMe3)⁺ + Cl + 2 e⁻ (L = NMe3, trimethylamine)", "ωB97M-V": 10.13, "PBE0-D3(BJ)": 10.15, "r²SCAN-D4": 10.23, "B2GP-PLYP-D3(BJ)": 10.07, "CCSD(T)": 10.12}, {"member": "e⁻ + GeCl2(py) → GeCl(py)⁺ + Cl + 2 e⁻ (L = py, pyridine)", "ωB97M-V": 9.86, "PBE0-D3(BJ)": 9.87, "r²SCAN-D4": 9.97, "B2GP-PLYP-D3(BJ)": 9.81}, {"member": "e⁻ + GeCl2(NCMe) → GeCl(NCMe)⁺ + Cl + 2 e⁻ (L = NCMe, acetonitrile)", "ωB97M-V": 10.03, "PBE0-D3(BJ)": 10.04, "r²SCAN-D4": 10.11, "B2GP-PLYP-D3(BJ)": 10.0, "CCSD(T)": 10.06}, {"member": "e⁻ + GeCl2(OH2) → GeCl(OH2)⁺ + Cl + 2 e⁻ (L = OH2, aqua)", "ωB97M-V": 10.57, "PBE0-D3(BJ)": 10.63, "r²SCAN-D4": 10.72, "B2GP-PLYP-D3(BJ)": 10.53, "CCSD(T)": 10.58}, {"member": "e⁻ + GeCl2(thf) → GeCl(thf)⁺ + Cl + 2 e⁻ (L = thf, tetrahydrofuran)", "ωB97M-V": 10.04, "PBE0-D3(BJ)": 10.06, "r²SCAN-D4": 10.12, "B2GP-PLYP-D3(BJ)": 9.96}, {"member": "e⁻ + GeCl2(SMe2) → GeCl(SMe2)⁺ + Cl + 2 e⁻ (L = SMe2, dimethyl sulfide)", "ωB97M-V": 10.3, "PBE0-D3(BJ)": 10.3, "r²SCAN-D4": 10.37, "B2GP-PLYP-D3(BJ)": 10.24, "CCSD(T)": 10.3}], "agreement": {"margin": 0.05, "all methods": {"on_each_member's_sign": {"agree": 12, "disagree": 0}, "on_each_pair's_order": {"agree": 62, "disagree": 0, "too_close_to_tell": 4}}, "PBE0-D3(BJ) against ωB97M-V": {"on_each_member's_sign": {"agree": 12, "disagree": 0}, "on_each_pair's_order": {"agree": 63, "disagree": 0, "too_close_to_tell": 3}, "mean_difference": 0.0208, "mean_absolute_difference_as_percent_of_the_mean_size": 0.2, "mean_absolute_difference_in_changes_between_members_as_percent_of_their_mean_size": 5.4}, "r²SCAN-D4 against ωB97M-V": {"on_each_member's_sign": {"agree": 12, "disagree": 0}, "on_each_pair's_order": {"agree": 62, "disagree": 0, "too_close_to_tell": 4}, "mean_difference": 0.104, "mean_absolute_difference_as_percent_of_the_mean_size": 1.0, "mean_absolute_difference_in_changes_between_members_as_percent_of_their_mean_size": 6.9}, "B2GP-PLYP-D3(BJ) against ωB97M-V": {"on_each_member's_sign": {"agree": 12, "disagree": 0}, "on_each_pair's_order": {"agree": 63, "disagree": 0, "too_close_to_tell": 3}, "mean_difference": -0.0475, "mean_absolute_difference_as_percent_of_the_mean_size": 0.5, "mean_absolute_difference_in_changes_between_members_as_percent_of_their_mean_size": 4.7}, "CCSD(T) against ωB97M-V": {"on_each_member's_sign": {"agree": 10, "disagree": 0}, "on_each_pair's_order": {"agree": 44, "disagree": 0, "too_close_to_tell": 1}, "mean_difference": 0.008, "mean_absolute_difference_as_percent_of_the_mean_size": 0.1, "mean_absolute_difference_in_changes_between_members_as_percent_of_their_mean_size": 5.0}}}, {"quantity": "the threshold at 0 K of dissociative attachment, with the electron on what remains, in eV"}]}